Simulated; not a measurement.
{"formula": "KIrCl2F4", "space_group": "P4_2/mcm", "property": "orbital make-up of the electronic states", "method": {"name": "r²SCAN, with Löwdin's projections of the states", "program": "our DFT code", "known_error": "In our tests on 61 crystals, our DFT code and VASP agreed within 0.05 eV on a centre and 1 point on a share nine times in ten, but another choice of orbitals often changes a share by 10 to 60% of itself, and typically moves a centre by 0.1 eV, or by 0.3 for an early metal's d and 0.7 for a metal's p."}, "notes": ["Our DFT code projects the states on free atoms' orbitals, made orthogonal by Löwdin's method, and our own script averages over energy, so counts and shares are approximate.", "A shell's centre is the mean energy of the middle 80% of its filled states, over all its element's atoms, and its marks are the means around their 10% and 90% points. Its count includes its share of the bonds, so a formally empty shell has one too.", "What a shell has below the lowest energy that is counted, as in the 2s bands of N, O and F, is left out, so its count can be short.", "Energies are from the valence-band top, and states are counted down to −12 eV, or −17 for K 3p. A shell may have gaps between its marks, so its centre is a mean and needn't be a level. Weight in a distant band can pull a mark far out, and the centre too.", "The shares of the highest filled and the lowest empty state are means over any states that are degenerate with them. Those within 0.3 eV can differ, since a flatter band nearby can outweigh that state.", "The rest of the states lies in shells that aren't named, such as most elements' outer s, or in no orbital, as between the atoms. Most metals' empty p shells aren't projected on, so their neighbours' counts and shares take in part of that weight.", "These states are calculated without spin–orbit coupling, which would split Ir 5d, and could mix or swap the make-up of the band edges.", "The remaining notes are on the crystal's structure and ground state.", "The ground state's band edges weren't searched for again with spin–orbit coupling, so its gap with that may be too wide. The ground state's two gaps alone don't show whether spin–orbit coupling has inverted the bands.", "With spin–orbit coupling a gap in r²SCAN is usually too narrow, unless the bands are inverted, so it needn't be nearer the real one than the gap without.", "The magnetic orders were compared without spin–orbit coupling, which is strong on Ir, and can change which is lowest.", "r²SCAN can choose the wrong magnetic order, or give one to a crystal that really has none."], "caution": "The crystal's structure or ground state is in some doubt; see the notes after the results.", "structure": {"cell": {"a": 5.561, "c": 10.689}, "sites": [["K", "2b", 0, 0, 0.25], ["Ir", "2c", 0.5, 0.5, 0], ["Cl", "4i", 0.2105, 0.2105, 0], ["F", "8o", 0.3276, 0.3276, 0.3761]], "relaxed_in": "r²SCAN", "starting_structure": "a calculated one, made by putting other elements into a structure from the Materials Project or the Crystallography Open Database and relaxing it with the learned potential PET-OMat"}, "values": {"filled_shells": {"K 3p": {"electrons_per_atom": 6.0, "centre_eV": -11.75, "lower_mark_eV": -11.8, "upper_mark_eV": -11.7}, "Ir 5d": {"electrons_per_atom": 6.3, "centre_eV": -4.37, "lower_mark_eV": -6.9, "upper_mark_eV": -0.4}, "Cl 3p": {"electrons_per_atom": 5.3, "centre_eV": -2.29, "lower_mark_eV": -5.2, "upper_mark_eV": -1.0}, "F 2p": {"electrons_per_atom": 5.5, "centre_eV": -4.02, "lower_mark_eV": -6.5, "upper_mark_eV": -1.9}}, "shares_within_0.3_eV_of_the_valence_band_top_percent": {"Ir 5d": 51, "Cl 3p": 28, "F 2p": 20, "the rest": 2}, "shares_within_0.3_eV_of_the_conduction_band_bottom_percent": {"Ir 5d": 54, "Cl 3p": 28, "F 2p": 17, "the rest": 1}, "shares_of_the_highest_filled_state_percent": {"Ir 5d": 50, "Cl 3p": 30, "F 2p": 19, "the rest": 1}, "shares_of_the_lowest_empty_state_percent": {"Ir 5d": 55, "Cl 3p": 25, "F 2p": 18, "the rest": 1}}, "ground_state": {"method": "r²SCAN", "program": "our DFT code", "energy_above_hull_meV_per_atom": 28, "magnetic_order": "antiferromagnetic"}, "notes_on_the_results": {"notes": ["The highest energy at which K 3p holds most of the states is −11.69 eV, and the next band begins 4.40 eV above that.", "The remaining notes are on the crystal's structure and ground state.", "Without a U, the gap in r²SCAN of a compound with moments on an open d shell can be several times too narrow.", "By the formula's charges, its Ir has four 5d electrons, and in an octahedron spin–orbit coupling usually leaves such an ion with no moment (J = 0). So the real crystal may well have no moments on Ir, and no order of them. In our tests K₂OsBr₆ and Ba₂YIrO₆ kept their moments even with the coupling, though both are really non-magnetic (Warzanowski et al., doi:10.1103/PhysRevB.108.125120, 2023; and Hammerath et al., arXiv:1707.06027, 2017)."]}, "run_times": {"this_property": ["Our DFT code, r²SCAN single point with density of states (32 atoms, 48 k-points, 294-point k-mesh for the density of states, spin-polarised): 65 s on 16 vCPUs (Intel Xeon)."]}}